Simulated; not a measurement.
{"formula": "KLuW2O8", "space_group": "C2/c", "property": "the optical frequencies, with the atoms that move in each", "method": {"name": "lattice dynamics at Γ, starting from the crystal as relaxed in LDA", "program": "our DFT code", "run_in": "LDA", "as_run": ["Our DFT code calculated the vibrations at Γ by perturbation theory in LDA, for the relaxed crystal."], "in_general": "The harmonic frequencies at the zone centre of the primitive cell are calculated in the ground state's own method and magnetic order, for a metal or an insulator. They leave out the longitudinal shift, anharmonicity and the rest of the zone, so they can't show that a crystal is stable. Against 15 or more crystals' measurements, r²SCAN's and HSE06's highest frequency was typically 2 or 3% off, more if soft. Our DFT code gives the force constants, or VASP the forces on displaced atoms, from which our own scripts take them. The scripts impose the crystal's symmetry and the acoustic sum rule, and find the modes."}, "notes": ["Our DFT code calculated the vibrations at Γ by perturbation theory in LDA, for the relaxed crystal."], "structure": {"cell": {"a": 10.462, "b": 10.139, "c": 7.339, "beta": 130.78}, "sites": [["K", "4e", 0, 0.2051, 0.25], ["Lu", "4e", 0, 0.7714, 0.25], ["W", "8f", 0.1997, 0.5012, 0.2348], ["O", "8f", 0.0221, 0.3895, 0.9697], ["O", "8f", 0.1214, 0.086, 0.6834], ["O", "8f", 0.1939, 0.4257, 0.4513], ["O", "8f", 0.2213, 0.1607, 0.1193]], "relaxed_in": "LDA", "starting_structure": "a measured one from the Crystallography Open Database"}, "values": {"lowest_optical_vibration_at_Γ_in_cm⁻¹": 64, "highest_vibration_at_Γ_without_the_longitudinal_shift_in_cm⁻¹": 935}, "notes_on_the_results": {"notes": ["Optical vibrations at Γ in cm⁻¹, each with the element that has the largest share of its kinetic energy: 64 (54% Lu), 84 (84% W), 98 (50% W), 99 (53% K), 106 (36% W), 111 (68% K), 113 (53% K), 113 (44% Lu), 115 (44% W), 119 (53% W), 129 (73% K), 132 (44% Lu), 139 (53% K), 150 (71% W), 151 (65% K), 157 (37% K), 161 (87% O), 177 (76% O), 179 (89% O), 181 (69% W), 193 (47% W), 200 (94% O), 206 (48% W), 222 (45% O), 225 (51% O), 234 (92% O), 236 (76% O), 253 (85% O), 266 (63% O), 280 (88% O), 283 (97% O), 286 (79% O), 286 (99% O), 306 (92% O), 307 (99% O), 310 (92% O), 326 (95% O), 336 (91% O), 341 (93% O), 344 (84% O), 365 (89% O), 379 (95% O), 384 (91% O), 391 (92% O), 399 (87% O), 410 (97% O), 433 (99% O), 435 (97% O), 441 (98% O), 453 (100% O), 468 (88% O), 530 (100% O), 533 (100% O), 616 (92% O), 627 (91% O), 685 (98% O), 691 (97% O), 704 (96% O), 720 (96% O), 774 (93% O), 774 (93% O), 784 (93% O), 785 (92% O), 810 (92% O), 840 (93% O), 882 (99% O), 912 (97% O), 924 (99% O), 935 (98% O). In a polar crystal these are the transverse frequencies.", "Each element's frequency in cm⁻¹, if one of its atoms moved in every primitive cell, all in step, with the other atoms held, as a root mean square over sites and directions: K 131, Lu 146, W 266 and O 523. The root mean square of all the frequencies at Γ, with the three acoustic ones as zero, is 444 cm⁻¹."]}, "run_times": {"this_calculation": ["Our DFT code, LDA DFPT Γ-point phonons with their ground state (24 atoms, 32 k-points): 25 s on 16 vCPUs (AMD EPYC)."]}}